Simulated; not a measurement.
{"formula": "Ba2NpS6", "space_group": "P4_2/nmc", "property": "relaxed structure and formation energy", "method": {"name": "r²SCAN+rVV10", "program": "dft", "known_error": "On compounds of Pa to Cm in our tests, with or without rVV10, it missed over 50 measured formation enthalpies by 0.07 to 0.08 eV per atom and 147 volumes by 2.2% on average."}, "notes": ["A learned potential took the relaxation's first steps, and DFT finished it. No distortion of lower symmetry was looked for, except any that an order of spins or orbitals brings, so the crystal may be unstable against one.", "The values with spin–orbit coupling rest on a further run, with no atom moved and the spins started along c. All the others leave it out. With Pa to Cm we haven't tested the coupling's effect on the formation energy against measurement, and it can differ much between functionals and between programs.", "The hull is built from a list of measured and predicted phases of these elements, in the same method. Most of those were relaxed by a learned potential and then loosely by DFT, which in a few left the potential's cell as it was.", "In our tests the cohesive energies of Th to Cm missed by up to 1 eV per atom.", "A label such as S1 counts that element's sites, in the structure's order.", "The formation energy is relative to bcc Ba, α-Np and orthorhombic S₈.", "Our list of phases has no other structure of this formula, so none was compared.", "A partly filled 5f shell has several states in r²SCAN, and a calculation can end in one that is up to 0.1 eV per atom above the lowest, with another gap and another ranking of the magnetic orders.", "The moments on neptunium are the spins alone, without the orbital moment, which opposes the spin and is usually as large or larger. The real moments on neptunium, and their order, may be quite different, or they may vanish.", "Neptunium has no stable isotope, so this crystal is radioactive.", "r²SCAN+rVV10 can choose the wrong magnetic order, or give one to a crystal that really has none."], "caution": "Some of these results are doubtful; see the notes after them.", "structure": {"origin_choice": 2, "cell": {"a": 5.427, "c": 15.737}, "sites": [["Ba", "4c", 0.75, 0.25, 0.116], ["Np", "2a", 0.75, 0.25, 0.75], ["S", "4d", 0.25, 0.25, 0.2275], ["S", "8g", 0.25, 0.559, 0.4163]], "relaxed_in": "r²SCAN+rVV10", "before_relaxation": {"source": "a guess, made by putting other elements into another crystal's structure, and relaxing or resizing it with learned potentials", "space_group": "P4_2/nmc", "origin_choice": 2, "cell": {"a": 5.46, "c": 15.943}, "sites": [["Ba", "4c", 0.75, 0.25, 0.1159], ["Np", "2a", 0.75, 0.25, 0.75], ["S", "4d", 0.25, 0.25, 0.2274], ["S", "8g", 0.25, 0.5603, 0.4158]]}}, "values": {"formation_energy_eV_per_atom": -1.792, "energy_above_hull_meV_per_atom": 0, "cohesive_energy_eV_per_atom": 4.88, "band_gap_eV": 0.77, "gap_is_direct": false, "least_direct_gap_eV": 1.07, "density_g_per_cm3": 5.04, "volume_Å3_per_atom": 25.75, "magnetic_order": "ferromagnetic", "kind_of_order_is_decided_in_this_method": false, "net_moment_μB_per_formula_unit": 3.0, "formation_energy_with_spin_orbit_eV_per_atom": -1.788, "band_gap_with_spin_orbit_eV": 0.71, "dimensions_of_bonding": 3, "is_polar": false, "nearest_neighbours_Å": {"S–S": 2.07, "Np–S": 2.74, "Ba–S": 3.23}, "neighbours": {"Ba": "10 S (6 at 3.23, 2 at 3.31 and 2 at 3.66 Å)", "Np": "8 S (4 at 2.74 and 4 at 2.82 Å)", "S1": "2 Np at 2.74 Å (165° apart) and 4 Ba (2 at 3.23 and 2 at 3.66 Å)", "S2": "1 S at 2.07 Å, 1 Np at 2.82 Å and 3 Ba (2 at 3.23 and 1 at 3.31 Å)"}, "lowest_mixture_of_other_formulas": [{"formula": "BaNpS3", "space_group": "Pnma", "share_of_atoms": 0.556, "formation_energy_eV_per_atom": -2.157, "structure_is_by_analogy": true}, {"formula": "BaS3", "space_group": "P-42_1m", "share_of_atoms": 0.444, "formation_energy_eV_per_atom": -1.321, "structure_is_from": "the Materials Project"}], "energy_above_that_mixture_meV_per_atom": -6}, "notes_on_the_results": {"notes": ["Through its 10 S, Ba shares faces with 3 Ba and 4 Np, edges with 4 Ba and 1 Np, and corners with 6 Ba. Through its 8 S, Np shares faces with 8 Ba, edges with 2 Ba, and corners with 4 Np.", "The relaxed crystal is itself among the listed phases, one built by analogy with a form of Ba₂US₆.", "The magnetic order is undecided, since the lowest states are too close to rank with confidence.", "The band gap is indirect, from Γ to M. Both edges of the gap belong to the majority spin. The least direct gap within one spin lies at Γ. r²SCAN puts the filled 5f levels of neptunium too high and the empty ones too low, so the real gap may be much wider than r²SCAN's."]}, "run_times": {"relaxation_and_ground_state": ["The learned potential PET-OMat, first guess at the structure, which DFT may not use (18 atoms): 10 s on 4 vCPUs (AMD EPYC).", "r²SCAN+rVV10 single point, 7 runs (18 atoms): from 30 s to 2.5 min (both of those: 32 k-points, spin-polarised, light settings) on 4 vCPUs, summing to 9.2 min.", "r²SCAN+rVV10 single point, 15 runs (spin-polarised): from 18 s (18 atoms, 150 k-points, light settings) to 3.0 min (36 atoms, 50 k-points) on 16 vCPUs, summing to 18 min.", "r²SCAN+rVV10 relaxation, 3 runs (spin-polarised): from 2.1 min (36 atoms, 18 k-points, 4 steps) to 5.7 min (18 atoms, 48 k-points, 8 steps) on 16 vCPUs (Intel Xeon), summing to 10 min.", "r²SCAN+rVV10 single point with band energies, 3 runs (18 atoms, spin-polarised): from 46 s (32 k-points, bands at 18 k-points) to 1.8 min (100 k-points, bands at 65 k-points) on 16 vCPUs (Intel Xeon), summing to 4.1 min.", "r²SCAN+rVV10+SOC single point with band energies (18 atoms, 32 k-points, bands at 18 k-points): 2.1 min on 16 vCPUs (AMD EPYC).", "Together these used 9.8 vCPU-hours."]}}